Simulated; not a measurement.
{"formula": "Ca3Au8Ga3", "space_group": "C2/m", "property": "relaxed structure and formation energy", "method": {"name": "r²SCAN", "program": "our DFT code", "known_error": "On alloys and other crystals with few anions or none in our tests, it missed measured formation enthalpies by 0.05 eV per atom and volumes by 1.5% on average. Its competing phases and elements may have used any of our builds. Put on one zero, their energies agreed within 0.13 meV per atom in nine of ten, but about one magnetic run in fifty ended in another state."}, "notes": ["A learned potential took the relaxation's first steps, and DFT finished it. No distortion of lower symmetry was looked for, except any that an order of spins or orbitals brings, so the crystal may be unstable against one.", "The values with spin–orbit coupling rest on a further run, with no atom moved. All the others leave it out. In our tests on six compounds, our DFT code and VASP differed by 0.01 eV per atom on average in the coupling's effect on the formation energy.", "The hull is built from a list of measured and predicted phases of these elements, in the same method. Most of those were relaxed by a learned potential and then loosely by DFT, which in a few left the potential's cell as it was.", "In our tests the cohesive energies of 22 transition metals missed by 0.4 eV per atom on average, and a compound carries its elements' errors in proportion.", "The states at the Fermi level are averaged over about 0.1 eV.", "A label such as Ca1 counts that element's sites, in the structure's order.", "The formation energy is relative to fcc Ca, fcc Au and α-Ga.", "Our list of phases has no other structure of this formula, so none was compared."], "structure": {"cell": {"a": 16.298, "b": 4.593, "c": 8.94, "beta": 122.91}, "sites": [["Ca", "2a", 0, 0, 0], ["Ca", "4i", 0.2927, 0, 0.2713], ["Au", "4i", 0.1274, 0, 0.8403], ["Au", "4i", 0.1392, 0, 0.4293], ["Au", "4i", 0.3442, 0, 0.9605], ["Au", "4i", 0.4937, 0, 0.6704], ["Ga", "2c", 0, 0, 0.5], ["Ga", "4i", 0.3297, 0, 0.6681]], "relaxed_in": "r²SCAN", "before_relaxation": {"source": "a calculated one from the Alexandria database", "space_group": "C2/m", "cell": {"a": 16.41, "b": 4.675, "c": 8.993, "beta": 122.69}, "sites": [["Ca", "2a", 0, 0, 0], ["Ca", "4i", 0.2924, 0, 0.2724], ["Au", "4i", 0.1297, 0, 0.84], ["Au", "4i", 0.1404, 0, 0.4305], ["Au", "4i", 0.3443, 0, 0.9616], ["Au", "4i", 0.4945, 0, 0.6698], ["Ga", "2c", 0, 0, 0.5], ["Ga", "4i", 0.331, 0, 0.6696]]}}, "values": {"formation_energy_eV_per_atom": -0.623, "energy_above_hull_meV_per_atom": 10, "cohesive_energy_eV_per_atom": 3.63, "band_gap_eV": 0.0, "states_at_fermi_level_per_eV_per_atom": 0.34, "unenhanced_sommerfeld_coefficient_mJ_per_K2_per_mol_of_atoms": 0.81, "density_g_per_cm3": 11.26, "volume_Å3_per_atom": 20.06, "magnetic_order": "none", "formation_energy_with_spin_orbit_eV_per_atom": -0.633, "band_gap_with_spin_orbit_eV": 0.0, "states_at_fermi_level_with_spin_orbit_per_eV_per_atom": 0.32, "dimensions_of_bonding": 3, "is_polar": false, "nearest_neighbours_Å": {"Au–Ga": 2.49, "Ca–Au": 3.06}, "neighbours": {"Ca1": "12 Au at 3.09 to 3.69 Å and 4 Ga at 3.58 Å", "Ca2": "11 Au at 3.06 to 3.48 Å and 3 Ga (1 at 3.26 and 2 at 3.27 Å)", "Au1": "1 Ga at 2.59 Å, 5 Au (2 at 2.79, 2 at 2.95 and 1 at 3.09 Å) and 4 Ca (2 at 3.06, 1 at 3.09 and 1 at 3.29 Å)", "Au2": "4 Ga (2 at 2.60, 1 at 2.64 and 1 at 2.67 Å), 2 Au at 2.94 Å and 4 Ca (3 at 3.23 and 1 at 3.48 Å)", "Au3": "1 Ga at 2.49 Å, 4 Au (2 at 2.79, 1 at 2.90 and 1 at 3.09 Å) and 5 Ca (2 at 3.09, 2 at 3.30 and 1 at 3.31 Å)", "Au4": "3 Ga (1 at 2.66 and 2 at 2.79 Å), 6 Au at 2.90 to 3.16 Å and 4 Ca (1 at 3.23, 1 at 3.28 and 2 at 3.69 Å)", "Ga1": "8 Au (2 at 2.59, 2 at 2.67 and 4 at 2.79 Å) [distorted cube]", "Ga2": "5 Au at 2.49 to 2.66 Å, 5 Ca (1 at 3.26, 2 at 3.27 and 2 at 3.58 Å) and 2 Ga at 3.55 Å"}, "lowest_mixture_of_other_formulas": [{"formula": "CaAu3Ga", "space_group": "Pa-3", "share_of_atoms": 0.714, "formation_energy_eV_per_atom": -0.614, "structure_is_from": "the Materials Project"}, {"formula": "CaAu2Ga", "space_group": "Pnma", "share_of_atoms": 0.286, "formation_energy_eV_per_atom": -0.683, "structure_is_from": "OQMD"}], "energy_above_that_mixture_meV_per_atom": 10}, "notes_on_the_results": {"notes": ["The relaxed crystal is itself among the listed phases, one from Alexandria.", "No lower state came from starting with parallel spins."]}, "run_times": {"relaxation_and_ground_state": ["The learned potential PET-MAD, first guess at the structure, which DFT may not use (14 atoms): 15 s on 4 vCPUs (AMD EPYC).", "Our DFT code, r²SCAN single point, 2 runs (14 atoms): 28 s (135 k-points, light settings) and 29 s (40 k-points, spin-polarised) on 4 vCPUs (Intel Xeon).", "Our DFT code, r²SCAN single point, 3 runs (14 atoms): from 15 s to 23 s (both of those: 135 k-points, spin-polarised, light settings) on 16 vCPUs (Intel Xeon), summing to 59 s.", "Our DFT code, r²SCAN relaxation (14 atoms, 135 k-points, 5 steps): 8 s on 16 vCPUs (AMD EPYC).", "Our DFT code, r²SCAN single point with band energies (14 atoms, 144 k-points, bands at 214 k-points): 40 s on 16 vCPUs (Intel Xeon).", "Our DFT code, r²SCAN single point with density of states (14 atoms, 80 k-points, 640-point k-mesh for the density of states): 32 s on 16 vCPUs (Intel Xeon).", "Our DFT code, r²SCAN+SOC single point with density of states (14 atoms, 80 k-points, 640-point k-mesh for the density of states): 2.1 min on 16 vCPUs (Intel Xeon).", "Together these used 75 vCPU-minutes."]}}